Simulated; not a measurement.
{"formula": "In8GaBi2", "space_group": "C2/m", "property": "relaxed structure and formation energy", "method": {"name": "r²SCAN", "program": "dft", "known_error": "On alloys and other crystals with few anions or none in our tests, it missed measured formation enthalpies by 0.05 eV per atom and volumes by 1.5% on average. Its competing phases and elements may have used any of our builds. Put on one zero, their energies agreed within 0.13 meV per atom in nine of ten, but about one magnetic run in fifty ended in another state."}, "notes": ["The hull is built from a list of measured and predicted phases of these elements, in the same method. Most of those were relaxed by a learned potential and then loosely by DFT, which in a few left the potential's cell as it was.", "Without spin–orbit coupling, which lowers free atoms of Tl, Pb, Bi and Po, the cohesive energy is too high.", "The states at the Fermi level are averaged over about 0.1 eV.", "A label such as In1 counts that element's sites, in the structure's order.", "The formation energy is relative to tetragonal In, α-Ga and rhombohedral Bi.", "Our list of phases has no other structure of this formula, so none was compared."], "structure": {"cell": {"a": 13.269, "b": 6.768, "c": 6.916, "beta": 95.42}, "sites": [["In", "4i", 0.2406, 0, 1.0076], ["In", "4i", 0.3594, 0, 0.6504], ["In", "8j", 0.0757, 0.2758, 0.7498], ["Ga", "2a", 0, 0, 0], ["Bi", "4i", 0.142, 0, 0.4094]], "relaxed_in": "r²SCAN", "before_relaxation": {"source": "a calculated one from the Alexandria database", "space_group": "C2/m", "cell": {"a": 12.156, "b": 6.714, "c": 7.85, "beta": 92.81}, "sites": [["In", "4i", 0.2566, 0, 0.9932], ["In", "4i", 0.3636, 0, 0.6459], ["In", "8j", 0.0937, 0.2562, 0.7171], ["Ga", "2a", 0, 0, 0], ["Bi", "4i", 0.1495, 0, 0.3641]]}}, "values": {"formation_energy_eV_per_atom": 0.047, "energy_above_hull_meV_per_atom": 89, "cohesive_energy_eV_per_atom": 2.37, "band_gap_eV": 0.0, "states_at_fermi_level_per_eV_per_atom": 0.44, "unenhanced_sommerfeld_coefficient_mJ_per_K2_per_mol_of_atoms": 1.05, "density_g_per_cm3": 7.55, "volume_Å3_per_atom": 28.1, "magnetic_order": "none", "formation_energy_with_spin_orbit_eV_per_atom": 0.047, "band_gap_with_spin_orbit_eV": 0.0, "states_at_fermi_level_with_spin_orbit_per_eV_per_atom": 0.44, "dimensions_of_bonding": 3, "is_polar": false, "nearest_neighbours_Å": {"In–Ga": 2.8, "In–In": 3.03, "In–Bi": 3.18}, "neighbours": {"In1": "7 In at 3.05 to 3.40 Å, 1 Bi at 3.18 Å and 1 Ga at 3.19 Å", "In2": "5 In (1 at 3.05, 2 at 3.26 and 2 at 3.34 Å) and 3 Bi (1 at 3.19 and 2 at 3.41 Å)", "In3": "1 Ga at 2.80 Å, 5 In at 3.03 to 3.34 Å and 2 Bi at 3.19 and 3.53 Å", "Ga": "6 In (4 at 2.80 and 2 at 3.19 Å) and 2 Bi at 3.25 Å", "Bi": "8 In at 3.18 to 3.53 Å and 1 Ga at 3.25 Å"}, "lowest_mixture_of_other_formulas": [{"formula": "In", "space_group": "Cmce", "share_of_atoms": 0.545, "formation_energy_eV_per_atom": -0.019, "lies_below_the_elements_reference": true, "structure_is_by_analogy": true}, {"formula": "InBi", "space_group": "F-43m", "share_of_atoms": 0.364, "formation_energy_eV_per_atom": -0.087, "structure_is_from": "the Materials Project"}, {"formula": "Ga", "share_of_atoms": 0.091}], "energy_above_that_mixture_meV_per_atom": 89}, "notes_on_the_results": {"notes": ["DFT reaches this structure both by itself and after a learned potential has taken the relaxation's first steps. No distortion of lower symmetry was looked for, except any that an order of spins or orbitals brings, so the crystal may be unstable against one.", "The values with spin–orbit coupling rest on a further run, with no atom moved. All the others leave it out. The coupling's change in the states at the Fermi level is only rough, above all near a band's edge, since its tetrahedra aren't corrected for the bands' curvature.", "The InBi in the mixture lies 63 meV per atom below a measured form, which is in space group P4/nmm (COD 9008957).", "No lower state came from starting with parallel or opposed spins."]}, "run_times": {"relaxation_and_ground_state": ["The learned potential PET-MAD, first guess at the structure, which DFT may not use (11 atoms): 8 s on 4 vCPUs (AMD EPYC).", "r²SCAN single point, 5 runs (11 atoms): from 26 s (36 k-points, spin-polarised) to 31 s (144 k-points, light settings) on 4 vCPUs (Intel Xeon), summing to 2.3 min.", "r²SCAN single point, 8 runs: from 11 s (11 atoms, 120 k-points, spin-polarised, light settings) to 31 s (22 atoms, 72 k-points, spin-polarised, light settings) on 16 vCPUs (Intel Xeon), summing to 2.9 min.", "r²SCAN relaxation, 4 runs (11 atoms): from 10 s (48 k-points, 6 steps) to 27 s (144 k-points, 5 steps) on 16 vCPUs (Intel Xeon), summing to 77 s.", "r²SCAN single point with band energies (11 atoms, 162 k-points, bands at 205 k-points): 28 s on 16 vCPUs (Intel Xeon).", "r²SCAN single point with density of states (11 atoms, 75 k-points, 600-point k-mesh for the density of states): 14 s on 16 vCPUs (Intel Xeon).", "r²SCAN+SOC single point with density of states (11 atoms, 75 k-points, 600-point k-mesh for the density of states): 75 s on 16 vCPUs (Intel Xeon).", "Together these used 1.8 vCPU-hours."]}}